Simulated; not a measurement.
{"formula": "Sr2WN3", "space_group": "P-1", "property": "lattice thermal conductivity", "of": {"temperature_K": 600}, "method": {"name": "the phonons' Boltzmann equation with three-phonon, four-phonon and isotope scattering, and wave-like tunnelling between branches, on forces from r²SCAN", "program": "The DFT code, phono3py 4.13 and FourPhonon 1.3, with our own scripts for the force constants", "known_error": "In our test of r²SCAN near 300 K on 7 crystals with such strongly damped phonons, it was typically a factor of 1.4 from the measured value, and mostly too low."}, "notes": ["The crystal is taken as perfectly ordered, and any mixing of its elements on one kind of site, as in a solid solution, would usually lower the conductivity, and greatly if their masses differ widely.", "The conductivity is a mean over directions, for the perfect lattice as it is at 0 K, whether or not that survives to this temperature.", "The force constants were fitted to the forces in 142 randomly displaced supercells, with Born charges found by perturbation theory with r²SCAN.", "The strongest bonds set the cubic forces' share, which says little of a loosely held atom.", "The carriers' medians are weighted by the heat that each mode carries, and that of the free path needn't be the product of the other two. These medians follow whichever modes still carry the heat, so more scattering can raise them.", "Branches are counted from the lowest at each wavevector.", "The phonons' mesh has 729 wavevectors, and a listed mode's share of the heat is that of all its equivalent wavevectors together. The modes nearest Γ also stand for the longer waves that the mesh misses, so their shares, and those of the lowest frequencies, depend on the mesh.", "Tunnelling between branches is in the conductivity, and is left out of the shares of the heat and of the medians.", "An element's sites are numbered in the order in which the structure lists them.", "Wavevectors q are in the reciprocal axes of the conventional cell.", "The values leave out spin–orbit coupling.", "The remaining notes are on the crystal's structure and ground state.", "The gap in r²SCAN is typically 20 to 30% too narrow, by our tests."], "caution": "Some of these results are doubtful; see the notes after them.", "structure": {"cell": {"a": 5.939, "b": 6.154, "c": 6.884, "alpha": 72.69, "beta": 68.51, "gamma": 63.92}, "sites": [["Sr", "2i", 0.0822, 0.1923, 0.1815], ["Sr", "2i", 0.3457, 0.5648, 0.2892], ["W", "2i", 0.3482, 0.0629, 0.6935], ["N", "2i", 0.0988, 0.3662, 0.7548], ["N", "2i", 0.3129, 0.9036, 0.4917], ["N", "2i", 0.4106, 0.829, 0.9239]], "relaxed_in": "r²SCAN", "starting_structure": "a guess, made by putting other elements into another crystal's structure, and relaxing or resizing it with learned potentials"}, "values": {"conductivity_W_per_m_K": 1.8, "conductivity_by_axis_W_per_m_K": {"a": 1.5, "b": 1.8, "c": 1.9}, "principal_conductivities_W_per_m_K": [1.5, 1.8, 2.1], "isotopically_pure_conductivity_W_per_m_K": 1.8, "conductivity_in_100_nm_grains_W_per_m_K": 1.5, "conductivity_by_axis_within_one_100_nm_grain_W_per_m_K": {"a": 1.3, "b": 1.5, "c": 1.6}, "frequency_below_which_heat_is_carried_in_100_nm_grains_cm-1": {"50%": 59, "90%": 184}, "percent_of_heat_by_the_lowest_three_branches_in_100_nm_grains": 68, "lattice_thermal_diffusivity_mm2_per_s": 0.81, "isochoric_heat_capacity_MJ_per_m3_K": 2.24, "heat_carriers": {"median_free_path_nm": 12, "median_speed_km_per_s": 2.4, "median_lifetime_ps": 4.2, "percent_of_heat_capacity_that_carries_half_the_heat": 0.92}, "frequency_below_which_heat_is_carried_cm-1": {"50%": 52, "90%": 164}, "percent_of_heat_by_frequency_cm-1": {"0 to 50": 48, "50 to 100": 31, "100 to 150": 9, "150 to 200": 4, "200 to 250": 1, "250 to 300": 1, "300 to 350": 1, "over 350": 5}, "percent_of_heat_by_branch": {"1": 18, "2": 29, "3": 26, "4": 4, "5": 2, "6": 2, "7 to 36": 19}, "modes_that_carry_the_most_heat": [{"branch": 3, "at": "q = (0, 1/9, 0)", "equivalent_wavevectors": 2, "frequency_cm-1": 35, "speed_km_per_s": 5.0, "lifetime_ps": 13, "percent_of_heat": 2.4}, {"branch": 3, "at": "q = (1/9, 0, 0)", "equivalent_wavevectors": 2, "frequency_cm-1": 34, "speed_km_per_s": 4.5, "lifetime_ps": 15, "percent_of_heat": 2.2}, {"branch": 3, "at": "q = (1/9, 0, 1/9)", "equivalent_wavevectors": 2, "frequency_cm-1": 36, "speed_km_per_s": 4.4, "lifetime_ps": 17, "percent_of_heat": 2.1}, {"branch": 2, "at": "q = (1/9, 0, 0)", "equivalent_wavevectors": 2, "frequency_cm-1": 19, "speed_km_per_s": 2.8, "lifetime_ps": 35, "percent_of_heat": 2.0}, {"branch": 3, "at": "q = (0, 0, 1/9)", "equivalent_wavevectors": 2, "frequency_cm-1": 29, "speed_km_per_s": 5.0, "lifetime_ps": 12, "percent_of_heat": 1.8}, {"branch": 2, "at": "q = (0, 0, 1/9)", "equivalent_wavevectors": 2, "frequency_cm-1": 16, "speed_km_per_s": 2.7, "lifetime_ps": 36, "percent_of_heat": 1.5}, {"branch": 3, "at": "q = (1/9, 1/9, 0)", "equivalent_wavevectors": 2, "frequency_cm-1": 35, "speed_km_per_s": 4.5, "lifetime_ps": 9.9, "percent_of_heat": 1.4}, {"branch": 3, "at": "q = (1/9, 1/9, 1/9)", "equivalent_wavevectors": 2, "frequency_cm-1": 33, "speed_km_per_s": 4.3, "lifetime_ps": 9.4, "percent_of_heat": 1.2}], "heat_capacity_weighted_anharmonic_linewidth_percent_of_frequency": 5.1, "cubic_forces_at_classical_thermal_displacements_percent_of_harmonic": 21, "four_phonon_percent_of_heat_carrying_phonons_scattering": 14, "tunnelling_percent_of_conductivity": 19}, "ground_state": {"method": "r²SCAN", "program": "dft", "energy_above_hull_meV_per_atom": 31, "magnetic_order": "none"}, "notes_on_the_results": {"notes": ["The direction of the lowest principal value lies 18° from a.", "The conductivity would be 14% higher without four-phonon scattering, and unchanged in the relaxation-time approximation.", "Our own correction for the longest sound waves, which phono3py's mesh samples poorly, gives 11% of the conductivity.", "The grains' walls are taken to scatter every phonon. The conductivity in grains includes 0.35 W/(m K) of tunnelling, which was calculated again with the walls' scattering added to the modes' widths. The values by axis within one grain include tunnelling.", "Tunnelling isn't calculated again for the mean values without four-phonon scattering and with one isotope of each element, but is held at 0.35 W/(m K).", "By the fitted force constants, the lowest optical mode at Γ is 84 cm⁻¹, with 74% of its kinetic energy on Sr (50% on Sr2 and 23% on Sr1) and 19% on W; and the lowest mode of the waves that double the cell, at q = (1/2, 1/2, 0), is 45 cm⁻¹, with 46% of its kinetic energy on W, 40% on Sr (22% on Sr1 and 19% on Sr2) and 14% on N. A mode can be low because its atoms are heavy, so these shares needn't show which atom is held most loosely.", "At 600 K its phonons are strongly damped. Heat then also shifts their frequencies, which is left out, and can change the value by a third or more.", "A separate calculation of its harmonic spectrum, by frozen waves, found no imaginary mode at its own wavevectors."]}, "run_times": {"this_property": ["Drawing of randomly displaced supercells: 2 s on 4 vCPUs (Intel Xeon).", "r²SCAN single point, 116 runs: from 5 s (48 atoms, 9 k-points) to 43 s (60 atoms, 3×3×3 k-mesh) on 16 vCPUs, summing to 26 min.", "r²SCAN single point, 30 runs (36 atoms): from 22 s (9 k-points) to 30 s (12 k-points) on 4 vCPUs, summing to 14 min.", "r²SCAN DFPT permittivity and Born charges with their ground state (12 atoms, 120 k-points, further k-points of its own for the field's response): 36 s on 16 vCPUs (AMD EPYC).", "phono3py and FourPhonon, phonon Boltzmann transport with three-phonon scattering and randomly sampled four-phonon processes, after a fit of force constants to given forces (12 atoms, 729 three-phonon q-points): 10 min on 16 vCPUs (AMD EPYC).", "Together these used 11 vCPU-hours."]}}